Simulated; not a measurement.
{"formula": "Ag2HgS2", "space_group": "P2_1/c", "property": "relaxed structure and formation energy", "method": {"name": "r²SCAN", "program": "dft", "known_error": "On compounds other than oxides and halides in our tests, it missed measured formation enthalpies by 0.06 eV per atom and volumes by 1.6% on average. Its competing phases and elements may have used any of our builds. Put on one zero, their energies agreed within 0.13 meV per atom in nine of ten, but about one magnetic run in fifty ended in another state."}, "notes": ["A learned potential took the relaxation's first steps, and DFT finished it. No distortion of lower symmetry was looked for, except any that an order of spins or orbitals brings, so the crystal may be unstable against one.", "The values with spin–orbit coupling rest on a further run, with no atom moved. All the others leave it out.", "The hull is built from a list of measured and predicted phases of these elements, in the same method. Most of those were relaxed by a learned potential and then loosely by DFT, which in a few left the potential's cell as it was.", "In our tests the cohesive energies of 22 transition metals missed by 0.4 eV per atom on average, and a compound carries its elements' errors in proportion.", "A real form can lie above another if it is made at high pressure or temperature. DFT can also misrank two forms, as r²SCAN puts rutile above anatase, and hcp Co above bcc.", "r²SCAN puts Cu's and Ag's filled d levels too high, so such a compound's gap is typically 0.6 to 1.1 eV too narrow, and can close."], "structure": {"cell": {"a": 4.128, "b": 7.926, "c": 6.727, "beta": 109.4}, "sites": [["Ag", "4e", 0.381, 0.1489, 0.5959], ["Hg", "2a", 0, 0, 0], ["S", "4e", 0.1904, 0.6265, 0.2354]], "relaxed_in": "r²SCAN", "before_relaxation": {"source": "a measured one from the Crystallography Open Database", "space_group": "P2_1/c", "cell": {"a": 4.039, "b": 8.005, "c": 6.581, "beta": 107.12}, "sites": [["Ag", "4e", 0.3703, 0.1511, 0.5919], ["Hg", "2a", 0, 0, 0], ["S", "4e", 0.2014, 0.6295, 0.2338]]}}, "values": {"formation_energy_eV_per_atom": -0.164, "energy_above_hull_meV_per_atom": 12, "cohesive_energy_eV_per_atom": 2.59, "band_gap_eV": 0.88, "gap_is_direct": true, "least_direct_gap_eV": 0.88, "density_g_per_cm3": 7.69, "volume_Å3_per_atom": 20.76, "magnetic_order": "none", "formation_energy_with_spin_orbit_eV_per_atom": -0.168, "band_gap_with_spin_orbit_eV": 0.88, "least_direct_gap_with_spin_orbit_eV": 0.88, "dimensions_of_bonding": 3, "is_polar": false, "nearest_neighbours_Å": {"Hg–S": 2.39, "Ag–S": 2.5}, "neighbours": {"Ag": "4 S (3 at 2.50 to 2.66 and 1 at 3.28 Å), 1 Ag at 3.01 Å and 2 Hg at 3.16 and 3.27 Å [AgS₄, with angles of 84 to 136°; 1 more S at 3.43 Å]", "Hg": "2 S at 2.39 Å (180° apart) and 2 Ag at 3.16 Å [4 more S at 3.33 to 3.37 Å]", "S": "1 Hg at 2.39 Å and 4 Ag (3 at 2.50 to 2.66 and 1 at 3.28 Å)"}, "lowest_mixture_of_other_formulas": [{"formula": "Ag2S", "space_group": "Cmcm", "share_of_atoms": 0.6, "formation_energy_eV_per_atom": -0.125, "structure_is_from": "the Materials Project"}, {"formula": "HgS", "space_group": "P3_221", "share_of_atoms": 0.4, "formation_energy_eV_per_atom": -0.24, "structure_is_from": "the Materials Project"}], "energy_above_that_mixture_meV_per_atom": 7}, "measured": ["Measured at an unlisted temperature: a = 4.039 Å, b = 8.005 Å, c = 6.581 Å and β = 107.12° (Bulletin de Mineralogie 108, 457, 1985; COD 9009717). The relaxed volume is 2.1% larger. In the measured cell, the relaxed fractional coordinates put every atom within 0.06 Å of its measured place.", "Measured: density 7.846 g/cm³ (imiterite, calculated from cell, X-ray).", "Measured: density 7.85 g/cm³ (imiterite).", "Measured: volume 20.34 Å³/atom (diffraction)."], "notes_on_the_results": {"notes": ["Through its 4 S, Ag shares edges with 2 Ag, and corners with 8 Ag (Ag–S–Ag 79 to 129°). That count leaves out Hg.", "The formation energy is relative to fcc Ag, solid Hg and orthorhombic S₈.", "The crystal lies 12 meV per atom above another structure of this formula, one from Alexandria in space group C2/m. That structure has a formation energy of −0.175 eV per atom and 23.9 Å³ per atom, and is listed with 5 atoms in its primitive cell. On its own mesh of k-points, that structure's gap is 1.4 eV in r²SCAN.", "The relaxed crystal is itself among the listed phases, one from the Materials Project, and the Materials Project or the COD lists a sample in its space group.", "No moments survive from a start with parallel spins.", "The band gap is direct, at Γ."]}, "run_times": {"relaxation_and_ground_state": ["r²SCAN single point, 3 runs (10 atoms): from 10 s (60 k-points) to 18 s (216 k-points) on 4 vCPUs (AMD EPYC), summing to 41 s.", "r²SCAN single point (10 atoms, 288 k-points): 11 s on 16 vCPUs (AMD EPYC).", "r²SCAN relaxation (10 atoms, 108 k-points, 7 steps): 10 s on 16 vCPUs (AMD EPYC).", "r²SCAN single point with band energies (10 atoms, 108 k-points, bands at 192 k-points): 12 s on 16 vCPUs (AMD EPYC).", "r²SCAN single point with band energies, 2 runs (10 atoms, 108 k-points): 14 s (bands at 5 k-points) and 17 s (bands at 10 k-points) on 4 vCPUs (AMD EPYC).", "r²SCAN+SOC single point with band energies (10 atoms, 60 k-points, bands at 15 k-points): 10 s on 16 vCPUs (AMD EPYC).", "Together these used 16 vCPU-minutes."]}}